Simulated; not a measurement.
{"formula": "Y2Zr3Ni4", "space_group": "P2_1/c", "property": "Bader charges", "method": {"name": "r²SCAN, with Bader's analysis of the density", "program": "our DFT code", "known_error": "In our tests on over 100 crystals, our DFT code's and VASP's mean charges of an element differed by 0.01 e in the median, and by about 0.3 e at most, in perchlorates, where our DFT code's match a calculation with all the electrons."}, "notes": ["Sites are numbered by element in the order of the structure's list, and are given only where an element's atoms differ by 0.05 e or more.", "A Bader charge is not an oxidation state: in a salt it's usually smaller, and in an alloy it also counts how the atoms share the space.", "Our own script averages the atoms' charges, and gives any maximum of the density on a bond between two like atoms of a non-metal or metalloid to those atoms.", "Electrons between the atoms, as in an electride, count as an atom's unless the density has a maximum there."], "values": {"mean_charges_e": {"Y": 1.55, "Zr": 1.2, "Ni": -1.68}, "charges_of_unlike_sites_e": {"Zr1": 1.08, "Zr2": 1.26}, "mean_basin_volumes_Å3": {"Y": 16.5, "Zr": 16.4, "Ni": 22.2}}, "structure": {"cell": {"a": 6.784, "b": 6.865, "c": 7.818, "beta": 110.1}, "sites": [["Y", "4e", 0.3019, 0.167, 0.4047], ["Zr", "2a", 0, 0, 0], ["Zr", "4e", 0.2577, 0.6472, 0.2478], ["Ni", "4e", 0.0213, 0.6377, 0.8931], ["Ni", "4e", 0.397, 0.5514, 0.603]], "relaxed_in": "r²SCAN", "starting_structure": "a calculated one from the Alexandria database"}, "ground_state": {"method": "r²SCAN", "program": "our DFT code", "energy_above_hull_meV_per_atom": 49, "magnetic_order": "none"}, "run_times": {"this_property": ["Our DFT code, r²SCAN single point with Bader charges (18 atoms, 280 k-points): 69 s on 16 vCPUs (Intel Xeon)."]}}